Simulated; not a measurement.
{"formula": "Ti4P3", "space_group": "I-43d", "property": "phonon spectrum", "method": {"name": "harmonic phonons by finite displacements in r²SCAN", "program": "The DFT code for the forces and phonopy 4.13 for the interpolation, with our own scripts for the force constants and sums", "known_error": "In our tests on crystals that r²SCAN makes metals without moments, the entropy at 298 K was typically 2% from the measured one and at worst 13% too low (13 crystals), the highest optical frequency at Γ, without any longitudinal shift, typically 4% and at worst 14% (14), and the zone's boundary wasn't tested."}, "notes": ["The force constants are from frozen waves at 3 distinct wavevectors, on a superlattice that is at least 12 Å across.", "The electrons are smeared by 0.15 eV, which weakens any anomaly that comes from the Fermi surface.", "The sums over the modes are given whether or not the crystal survives to each temperature, and leave out anharmonicity, thermal expansion and the electrons' part.", "The k-points can move a metal's low modes far: in our tests a denser mesh raised one by half in one metal, and made a large imaginary one real in another.", "An instability that the Fermi surface causes between the calculated wavevectors could be missed, as could a weak one to a uniform strain.", "The Debye temperature is that of a Debye spectrum with the same mean frequency, and can lie far from the usual one, which rests on the sound waves.", "The dispersion's lines are in the reciprocal axes of the conventional cell, and run from Γ up to the wave that doubles the primitive cell. A point with * is interpolated, which is least sure for the lowest branches, and can make a real mode imaginary."], "values": {"has_imaginary_modes": false, "highest_frequency_cm-1": 403, "optical_frequencies_at_gamma_cm-1": [123, 123, 123, 176, 177, 177, 177, 179, 179, 179, 211, 211, 211, 223, 223, 236, 240, 240, 242, 242, 261, 261, 261, 267, 267, 267, 317, 374, 374, 374, 386, 386, 386, 389, 389, 389, 403, 403, 403], "frequencies_at_zone_boundary_cm-1": {"N": [108, 108, 138, 138, 156, 156, 170, 170, 175, 175, 193, 193, 199, 199, 207, 207, 213, 213, 224, 224, 233, 233, 237, 237, 252, 252, 261, 261, 283, 283, 374, 374, 384, 384, 386, 386, 389, 389, 394, 394, 399, 399], "H": [138, 138, 140, 140, 140, 140, 153, 153, 153, 153, 153, 153, 222, 222, 222, 222, 222, 222, 249, 249, 249, 249, 249, 249, 267, 267, 267, 267, 267, 267, 388, 388, 388, 388, 388, 388, 393, 393, 393, 393, 393, 393]}, "dispersion_cm-1": {"(ζ, 0, 0)": {"ζ = 0": [0, 0, 0, 123, 123, 123, 176, 177, 177, 177, 179, 179, 179, 211, 211, 211, 223, 223, 236, 240, 240, 242, 242, 261, 261, 261, 267, 267, 267, 317, 374, 374, 374, 386, 386, 386, 389, 389, 389, 403, 403, 403], "ζ = 1/2*": [75, 75, 138, 138, 157, 160, 165, 166, 166, 178, 178, 181, 182, 196, 211, 219, 219, 229, 230, 233, 236, 244, 244, 247, 253, 260, 265, 265, 266, 297, 375, 381, 381, 384, 386, 386, 390, 390, 390, 399, 399, 400], "ζ = 1": [138, 138, 140, 140, 140, 140, 153, 153, 153, 153, 153, 153, 222, 222, 222, 222, 222, 222, 249, 249, 249, 249, 249, 249, 267, 267, 267, 267, 267, 267, 388, 388, 388, 388, 388, 388, 393, 393, 393, 393, 393, 393]}, "(ζ, ζ, 0)": {"ζ = 0": [0, 0, 0, 123, 123, 123, 176, 177, 177, 177, 179, 179, 179, 211, 211, 211, 223, 223, 236, 240, 240, 242, 242, 261, 261, 261, 267, 267, 267, 317, 374, 374, 374, 386, 386, 386, 389, 389, 389, 403, 403, 403], "ζ = 1/4*": [51, 78, 115, 130, 134, 151, 164, 167, 173, 178, 180, 184, 185, 204, 210, 215, 224, 224, 229, 230, 235, 240, 242, 251, 257, 260, 261, 262, 269, 306, 374, 376, 378, 384, 387, 387, 387, 388, 390, 400, 402, 402], "ζ = 1/2": [108, 108, 138, 138, 156, 156, 170, 170, 175, 175, 193, 193, 199, 199, 207, 207, 213, 213, 224, 224, 233, 233, 237, 237, 252, 252, 261, 261, 283, 283, 374, 374, 384, 384, 386, 386, 389, 389, 394, 394, 399, 399]}, "(ζ, ζ, ζ)": {"ζ = 0": [0, 0, 0, 123, 123, 123, 176, 177, 177, 177, 179, 179, 179, 211, 211, 211, 223, 223, 236, 240, 240, 242, 242, 261, 261, 261, 267, 267, 267, 317, 374, 374, 374, 386, 386, 386, 389, 389, 389, 403, 403, 403], "ζ = 1/2*": [125, 125, 153, 153, 162, 162, 162, 162, 193, 193, 193, 193, 194, 194, 208, 208, 208, 208, 217, 217, 235, 235, 235, 235, 236, 236, 268, 268, 268, 268, 378, 378, 378, 378, 381, 381, 394, 394, 394, 394, 394, 394], "ζ = 1": [138, 138, 140, 140, 140, 140, 153, 153, 153, 153, 153, 153, 222, 222, 222, 222, 222, 222, 249, 249, 249, 249, 249, 249, 267, 267, 267, 267, 267, 267, 388, 388, 388, 388, 388, 388, 393, 393, 393, 393, 393, 393]}}, "density_of_states": {"bin_width_cm-1": 25, "percent_of_modes": [0, 0, 1, 1, 3, 6, 12, 8, 12, 15, 11, 3, 0, 0, 1, 26, 1]}, "mean_frequency_cm-1": 256, "mean_frequency_by_element_cm-1": {"Ti": 216, "P": 309}, "debye_temperature_of_the_mean_frequency_K": 491, "widest_gap_cm-1": 56, "branch_groups": [{"branches": 30, "range_cm-1": [0, 317], "kinetic_energy_percent": {"Ti": 72, "P": 28}}, {"branches": 12, "range_cm-1": [373, 403], "kinetic_energy_percent": {"P": 80, "Ti": 20}}], "zero_point_energy_meV_per_atom": 47.6, "vibrational_free_energy_meV_per_atom": {"50 K": 47, "100 K": 46, "200 K": 36, "298 K": 16, "600 K": -85, "1000 K": -276}, "vibrational_entropy_J_per_K_mol_atoms": {"50 K": 0.8, "100 K": 4.9, "200 K": 15.1, "298 K": 23.2, "600 K": 39.4, "1000 K": 51.9}, "isochoric_heat_capacity_J_per_K_mol_atoms": {"50 K": 2.6, "100 K": 10.1, "200 K": 18.7, "298 K": 21.8, "600 K": 24.1, "1000 K": 24.6}, "isochoric_specific_heat_at_298_K_J_per_g_K": 0.536, "mean_on_site_force_constant_N_per_m": {"Ti": 147, "P": 189}, "rms_displacement_along_one_axis_at_298_K_Å": {"Ti": 0.072, "P": 0.069}, "rms_displacement_along_one_axis_at_0_K_Å": {"Ti": 0.043, "P": 0.045}}, "structure": {"cell": {"a": 7.412}, "sites": [["Ti", "16c", 0.0686, 0.0686, 0.0686], ["P", "12a", 0.375, 0, 0.25]], "relaxed_in": "r²SCAN", "starting_structure": "a measured one from the Crystallography Open Database"}, "ground_state": {"method": "r²SCAN", "program": "dft", "energy_above_hull_meV_per_atom": 39, "magnetic_order": "none"}, "notes_on_the_results": {"notes": ["The zone's boundary is listed only where a wave doubles the cell. The softest mode there has 73% of its kinetic energy on Ti and 27% on P, and moves the atoms mostly across the wavevector. Ti moves furthest."]}, "run_times": {"this_property": ["r²SCAN single point (14 atoms, 8×8×8 k-mesh): 23 s on 4 vCPUs (AMD EPYC).", "r²SCAN single point, 17 runs: from 36 s (14 atoms, 8×8×8 k-mesh) to 2.0 min (28 atoms, 256 k-points) on 16 vCPUs (AMD EPYC), summing to 21 min.", "phonopy, phonon spectrum and thermal properties from given force constants (14 atoms): 2 s on 4 vCPUs (AMD EPYC).", "phonopy, phonon density of states from given force constants (14 atoms): 2 s on 4 vCPUs (AMD EPYC).", "phonopy, phonon dispersion from given force constants (14 atoms): 2 s on 4 vCPUs (AMD EPYC).", "Together these used 5.7 vCPU-hours."]}}